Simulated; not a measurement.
{"formula": "SrSnSb", "space_group": "Cmcm", "property": "optical response and colour of a metal", "method": {"name": "r²SCAN+rVV10", "program": "dft", "known_error": "In our tests on 21 metals, its reflectance near 633 nm missed the measured one by 4 percentage points in the median, but by 19 to 28 in copper, TiN and AuAl₂, and in an earlier test by 38 in VN."}, "notes": ["The spectrum is that of independent particles, without local fields or spin–orbit coupling. The free electrons' damping isn't calculated, but taken as 0.1 eV. The transitions between bands are smeared by 0.1 eV, and their lifetimes, which would smooth peaks and dips, are left out.", "A reflectance is a flat surface's at normal incidence, and the colour is that of its mirror reflection in daylight. They and ε are means over polarisations. The film is free-standing and has that mean ε, and the sunlight is AM1.5G. The sphere is far smaller than the wavelength, and a value for a range is a mean over photon energy. The dip is the lowest clear local minimum from 390 to 750 nm, and its place is only rough.", "The lowest plasmon is taken as the first energy at which ε₁ rises through zero with an ε₂ under 2, or under 5 if that zero is sharp. The strongest peak of energy loss can lie far higher. Over 8 eV ε₁ often grazes zero, so the plasmon can be many eV wide, and another zero could have counted. Its energy hasn't been tested against measurement."], "caution": "The crystal's structure or ground state is in some doubt; see the notes after the results.", "structure": {"cell": {"a": 4.185, "b": 17.668, "c": 5.517}, "sites": [["Sr", "4c", 0, 0.1655, 0.25], ["Sn", "4c", 0, 0.9693, 0.25], ["Sb", "4c", 0, 0.353, 0.25]], "relaxed_in": "r²SCAN+rVV10", "starting_structure": "a calculated one from the Alexandria database"}, "values": {"unscreened_plasma_energy_of_free_electrons_eV": 3.45, "least_unscreened_plasma_energy_over_polarisations_eV": 2.65, "polarisation_of_plasmon_and_onset": "along c", "lowest_plasmon_eV": 12.63, "interband_onset_eV": null, "reflectance_percent": {"450 nm": 45, "550 nm": 37, "633 nm": 33, "650 nm": 32}, "permittivity_at_633_nm": {"ε1": 8.9, "ε2": 7.7}, "dip_in_reflectance": {"wavelength_nm": 680, "reflectance_percent": 32}, "interband_ε2": {"0.5 eV": 15, "0.75 eV": 12, "1 eV": 11, "1.25 eV": 11, "1.5 eV": 6.6, "2 eV": 7.8, "3 eV": 16, "5 eV": 5.9}, "colour_CIELAB": {"L*": 68, "a*": -3, "b*": -9, "C*": 10}, "sunlight_absorbed_by_an_opaque_piece_percent": 55, "daylight_through_a_10_nm_film_percent": 36, "width_of_hyperbolic_range_eV": 0.35, "absorption_of_a_small_sphere_in_water_um2_per_um3": {"400 to 700 nm": 12, "700 to 1350 nm": 9.9}, "mean_interband_ε2_from_800_to_2500_nm": 11}, "ground_state": {"method": "r²SCAN+rVV10", "program": "dft", "energy_above_hull_meV_per_atom": 118, "magnetic_order": "none"}, "notes_on_the_results": {"notes": ["The free electrons' plasma energy is 3.45 eV (3.1 along a, 2.6 along b and 4.4 along c). The plasmon is given for light polarised along c, where the crystal conducts best. That polarisation's ε₁ first rises through zero at 1.74 eV, but with an ε₂ of 4.2 that is too damped to count as a plasmon. With such a loss a zero counts only if its width is under a fifth of its energy, and this one's width is 0.59 eV. The lowest zero that is sharp, or has little loss, is the plasmon at 12.63 eV.", "Up to 8 eV, the mean ε₂ of the transitions between bands has a local peak of 17 at 2.6 eV. For light polarised along c, the ε₂ of the transitions between bands is already over 1 at 0.3 eV, the lowest energy that is looked at, so no onset is given. A clear window, in which it stays under 1 just above the plasmon, is looked for only where the plasmon lies under 5 eV.", "At 633 nm, by axis, ε is 11 + 10i along a, 13 + 7.7i along b and 2.6 + 5.1i along c. Depending on the polarisation, it reflects 38% along a, 36% along b and 24% along c, a contrast of 14 points.", "Between 0.5 and 5 eV, a small sphere of it in water absorbs with its most prominent peak at 1.56 eV, where its cross-section for each volume is 19 μm² per μm³ and ε is −3.4 + 3.8i for the polarisation that absorbs most. By 5 eV that cross-section has risen further, to 84. The sphere's plasmon needs ε₁ near −3.5 and a small ε₂.", "From 0.78 eV to 1.13 eV the crystal is hyperbolic: ε₁ is negative for one polarisation and positive for another, and in both larger in size than ε₂. The loss matters least at 0.88 eV, where ε is 5.0 + 8.1i along a, 12 + 8.9i along b and −33 + 21i along c. Its lower end is set by the positive ε₁, and just beyond it ε is 6.8 + 6.9i along b. Its upper end is set by the positive ε₁, and just beyond it ε is 12 + 12i along a.", "The remaining notes are on the crystal's structure and ground state.", "Another structure of this formula, one built by analogy with a form of SrSnP, in space group P4/nmm, lies 50 meV per atom below the crystal."]}, "run_times": {"this_property": ["r²SCAN+rVV10 single point with independent-particle optics (6 atoms, 336 k-points, 168-point k-mesh for the optics, 106 bands, k·p interpolation between the k-points): 2.1 min on 4 vCPUs (Intel Xeon)."]}}